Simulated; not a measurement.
{"material": "YS on β-Ga₂O₃(001)", "family": "contacts to zinc oxide and gallium oxide", "design": {"semiconductor": "beta-Ga2O3", "face": "(001)", "contact": "YS"}, "name": "YS on β-Ga₂O₃(001)", "semiconductor": "beta-Ga2O3", "semiconductor_face": "(001)", "contact": "YS", "contact_structure": "relaxed from COD 1539528", "contact_space_group": "Fm-3m", "spin": "none, so any magnetic order is left out", "terminating_element": null, "segregated_element": null, "method": "Periodic cells of alternating semiconductor and contact, each with two interfaces and its own orientation of the contact, which takes the strain. The learned potential PET-MAD chose each cell's endings and arrangement. The DFT code then relaxed all but the semiconductor's middle in r²SCAN (PAW, 480 eV). A barrier joins r²SCAN's Fermi level to the bulk's HSE06 band edges through the electrostatic potential in that middle. It and the interface energy are means of the cell's two interfaces. The interface energy is against the bulk semiconductor and the strained contact, whose strain energy is the learned potential's, at the chemical potentials given, which are in the middle of any range that is left free, and against the pure element for any added atoms. That with no reservoir has each cell at the potentials that favour it least, of those that the two crystals allow. A relaxation has settled once its forces are under 0.12 eV/Å and the next step promises under 0.03 eV, or once they are under 0.35 eV/Å and two steps have gained under 0.03 eV.", "check_against_measurements": {"summary": "This method failed its comparison with measurements on such contacts. Against published electron barriers of 28 contacts on ZnO and β-Ga₂O₃, it was 0.57 eV off (root mean square), and 0.28 eV too low on average. The difference between two contacts was 0.75 eV off, which is worse than the 0.25 eV of predicting none, as it makes barriers vary with the metal far more than measured ones do. Compounds and interface energies are unchecked. That comparison came before the search was made to favour stoichiometric faces, and a rerun of most of its cases was still worse than predicting none. The calculated gaps of ZnO and β-Ga₂O₃ are only 2.50 and 4.19 eV, against a measured 3.35 (as quoted in Allen's thesis, University of Canterbury, 2008) and 4.88 (as quoted by Mock et al., Physical Review B 96, 245205, 2017), so hole barriers are probably too low. So these values are this method's, and aren't known to be a real contact's.", "properties": {}}, "notes": ["every interface is clean and at 0 K; the search lets the outer 3 to 4 Å of each crystal mix, which for a reactive metal can take up most or all of the contact, as that may be only 11 Å thick", "the search is short and can miss the lowest arrangement, and the barriers have no image lowering or band bending", "the k-mesh is shifted to leave out the zone's centre, so states at a band's very edge aren't sampled; a negative barrier means that the Fermi level lies in the band, and its size is rough", "in choosing the cells, any more or less O than a stoichiometric face has was priced at whichever end of the semiconductor's range of chemical potentials favours it least"], "caution": "Some of these results are doubtful; see the notes after them.", "electron_barrier_eV": -0.21, "hole_barrier_eV": 4.4, "hse06_band_gap_eV": 4.19, "interface_energy_J_per_m2": -2.72, "interface_energy_with_no_reservoir_J_per_m2": -0.17, "values_are": "means over the cells", "cells_without_a_result": 0, "barrier_standard_error_eV": 0.19, "barrier_standard_error_is": "from these cells' scatter", "chemical_potentials_against_the_elements_eV": {"Ga": -2.61, "O": -1.74, "Y": -2.28, "S": -2.28}, "cells": [{"contact_face": "(311)", "contact_strains_percent": [5.2, -6.8], "area_angstrom2": 74.5, "formula": "Ga64O106S21Y24", "electron_barrier_eV": 0.01, "hole_barrier_eV": 4.17, "interface_energy_J_per_m2": -2.84, "rough_electron_barriers_at_the_semiconductors_upper_and_lower_faces_from_the_field_in_its_middle_eV": [0.07, -0.04], "k_mesh": [4, 2, 1], "largest_force_eV_per_angstrom": 0.197, "relaxation_settled": true, "thickest_mixed_layer_angstrom": 2.6, "contact_atoms": 45, "contact_atoms_over_3.6_angstrom_from_the_semiconductors": 24, "structure_from_the_learned_potential": {"lattice_angstrom": [[-1.519, 6.128, 0.0], [-12.153, 0.0, 0.0], [-4.227, -1.053, 39.516]], "species": ["S", "S", "S", "S", "S", "S", "Y", "O", "Y", "Y", "Y", "Y", "O", "O", "O", "O", "O", "O", "O", "O", "Ga", "Ga", "Ga", "O", "O", "Ga", "O", "O", "Ga", "Ga", "Ga", "Ga", "O", "O", "O", "O", "O", "O", "O", "O", "Ga", "Ga", "Ga", "Ga", "O", "O", "O", "O", "Ga", "Ga", "Ga", "Ga", "O", "O", "O", "O", "O", "O", "O", "O", "Ga", "Ga", "Ga", "Ga", "O", "O", "O", "O", "Ga", "Ga", "Ga", "Ga", "O", "O", "O", "O", "O", "O", "O", "O", "Ga", "Ga", "Ga", "Ga", "O", "O", "O", "O", "Ga", "Ga", "Ga", "Ga", "O", "O", "O", "O", "O", "O", "O", "O", "Ga", "Ga", "Ga", "Ga", "O", "O", "O", "O", "Ga", "Ga", "Ga", "Ga", "O", "O", "O", "O", "O", "O", "O", "O", "Ga", "Ga", "Ga", "Ga", "O", "O", "O", "O", "Ga", "Ga", "Ga", "Ga", "O", "O", "O", "O", "O", "O", "O", "O", "Ga", "Ga", "Ga", "Ga", "O", "O", "O", "O", "Ga", "Ga", "Ga", "Ga", "O", "O", "O", "O", "O", "O", "O", "O", "Ga", "Ga", "Ga", "Ga", "Ga", "O", "O", "Ga", "O", "Ga", "O", "O", "O", "Ga", "Y", "O", "O", "O", "Y", "O", "Y", "Y", "O", "O", "O", "Y", "Y", "S", "S", "S", "Y", "S", "S", "S", "Y", "Y", "Y", "S", "S", "S", "Y", "Y", "Y", "S", "S", "S", "Y", "Y", "Y", "S", "S", "S", "Y", "Y", "Y"], "cartesian_positions_angstrom": [[-7.832, 5.844, -16.102], [-11.368, 3.801, -16.099], [-2.807, 1.904, -16.086], [-2.193, 5.261, -14.318], [-9.763, 0.861, -14.262], [-6.066, 2.937, -14.223], [-3.431, 2.992, -13.296], [-3.007, 0.951, -12.959], [-11.961, 4.781, -12.761], [-5.994, 5.357, -12.507], [-0.959, 1.029, -12.317], [-8.483, 2.106, -12.297], [-1.408, 3.278, -12.076], [-10.483, 3.404, -12.07], [-4.488, 4.024, -11.758], [-7.547, 3.94, -11.724], [-12.245, 6.079, -10.995], [-7.688, 0.415, -10.92], [-4.625, 0.126, -10.609], [-1.51, 0.045, -10.591], [-10.637, 3.295, -10.216], [-1.511, 3.29, -10.162], [-4.532, 3.365, -10.049], [-12.14, 2.222, -10.055], [-9.077, 2.34, -10.01], [-7.539, 3.461, -9.955], [-3.033, 2.319, -9.922], [-6.065, 2.4, -9.803], [-9.128, 0.369, -9.641], [-6.191, 0.5, -9.62], [-3.086, 0.426, -9.475], [-12.15, 0.346, -9.459], [-10.646, 4.656, -8.972], [-1.462, 4.605, -8.88], [-4.563, 4.692, -8.768], [-7.66, 4.796, -8.768], [-10.609, 0.582, -8.224], [-7.652, 0.631, -8.165], [-1.484, 0.589, -8.078], [-4.537, 0.644, -8.067], [-12.144, 4.791, -7.443], [-9.113, 4.886, -7.393], [-3.056, 4.852, -7.369], [-6.083, 4.929, -7.354], [-9.121, 2.94, -7.205], [-12.133, 2.883, -7.218], [-3.031, 2.946, -7.137], [-6.099, 2.988, -7.106], [-10.612, 1.911, -6.84], [-7.599, 1.954, -6.817], [-1.52, 1.943, -6.794], [-4.573, 1.985, -6.788], [-1.489, 5.18, -6.29], [-10.651, 5.186, -6.299], [-7.62, 5.255, -6.242], [-4.55, 5.241, -6.237], [-10.63, 1.481, -5.065], [-7.607, 1.485, -5.052], [-4.559, 1.497, -5.032], [-1.512, 1.487, -5.034], [-1.519, 4.751, -4.484], [-10.634, 4.751, -4.484], [-7.596, 4.751, -4.484], [-4.557, 4.751, -4.484], [-12.153, 3.757, -4.196], [-9.115, 3.757, -4.196], [-6.076, 3.757, -4.196], [-3.038, 3.757, -4.196], [-12.153, 1.848, -3.866], [-9.115, 1.848, -3.866], [-6.076, 1.848, -3.866], [-3.038, 1.848, -3.866], [-1.519, 6.085, -3.178], [-10.634, 6.085, -3.178], [-7.596, 6.085, -3.178], [-4.557, 6.085, -3.178], [-10.634, 2.013, -2.462], [-7.596, 2.013, -2.462], [-4.557, 2.013, -2.462], [-1.519, 2.013, -2.462], [-10.634, 0.123, -1.775], [-7.596, 0.123, -1.775], [-4.557, 0.123, -1.775], [-1.519, 0.123, -1.775], [-12.153, 4.341, -1.445], [-9.115, 4.341, -1.445], [-6.076, 4.341, -1.445], [-3.038, 4.341, -1.445], [-10.634, 3.348, -1.156], [-7.596, 3.348, -1.156], [-4.557, 3.348, -1.156], [-1.519, 3.348, -1.156], [-12.153, 0.476, -0.616], [-9.115, 0.476, -0.616], [-6.076, 0.476, -0.616], [-3.038, 0.476, -0.616], [-10.634, 2.88, 0.616], [-7.596, 2.88, 0.616], [-4.557, 2.88, 0.616], [-1.519, 2.88, 0.616], [-12.153, 0.008, 1.156], [-9.115, 0.008, 1.156], [-6.076, 0.008, 1.156], [-3.038, 0.008, 1.156], [-12.153, 5.143, 1.445], [-9.115, 5.143, 1.445], [-6.076, 5.143, 1.445], [-3.038, 5.143, 1.445], [-12.153, 3.233, 1.775], [-9.115, 3.233, 1.775], [-6.076, 3.233, 1.775], [-3.038, 3.233, 1.775], [-12.153, 1.343, 2.462], [-9.115, 1.343, 2.462], [-6.076, 1.343, 2.462], [-3.038, 1.343, 2.462], [-10.634, 3.399, 3.178], [-7.596, 3.399, 3.178], [-4.557, 3.399, 3.178], [-1.519, 3.399, 3.178], [-10.634, 1.509, 3.866], [-7.596, 1.509, 3.866], [-4.557, 1.509, 3.866], [-1.519, 1.509, 3.866], [-12.153, 5.727, 4.196], [-9.115, 5.727, 4.196], [-6.076, 5.727, 4.196], [-3.038, 5.727, 4.196], [-10.634, 4.734, 4.484], [-7.596, 4.734, 4.484], [-4.557, 4.734, 4.484], [-1.519, 4.734, 4.484], [-12.167, 1.874, 5.063], [-9.111, 1.88, 5.053], [-6.07, 1.874, 5.036], [-3.035, 1.858, 5.055], [-10.634, 4.254, 6.269], [-7.582, 4.315, 6.288], [-4.578, 4.344, 6.299], [-1.509, 4.32, 6.289], [-6.087, 1.316, 6.746], [-3.016, 1.407, 6.808], [-9.121, 1.406, 6.806], [-12.177, 1.458, 6.827], [-10.658, 0.486, 7.181], [-7.615, 0.41, 7.154], [-4.539, 0.473, 7.265], [-1.515, 0.462, 7.314], [-12.123, 4.713, 7.393], [-9.119, 4.632, 7.403], [-3.057, 4.638, 7.429], [-6.072, 4.678, 7.466], [-3.051, 2.77, 8.078], [-6.192, 2.616, 8.1], [-9.124, 2.714, 8.171], [-12.167, 2.781, 8.199], [-7.525, 4.821, 8.809], [-1.571, 4.94, 8.802], [-10.629, 4.901, 8.798], [-4.611, 4.632, 8.944], [-4.641, 2.714, 9.196], [-7.623, 2.715, 9.519], [-10.595, 2.976, 9.515], [-1.344, 3.271, 9.597], [-0.458, 0.224, 10.01], [-10.89, 1.069, 10.142], [-7.986, 0.888, 10.175], [-8.364, 5.59, 10.227], [-4.081, 1.356, 10.322], [-11.097, 5.897, 10.458], [-9.02, 3.671, 10.569], [-11.946, 3.816, 10.626], [-6.145, 3.046, 10.715], [-2.288, 1.645, 11.0], [-5.34, 5.17, 11.028], [-7.394, 5.719, 11.798], [-10.82, 5.487, 12.331], [-2.967, 0.769, 12.484], [-5.162, 1.986, 12.504], [-4.238, 4.01, 12.6], [-8.642, 3.865, 12.732], [-12.129, 3.608, 12.772], [-10.271, 2.445, 13.017], [-13.413, 5.258, 13.516], [-6.853, 2.992, 13.682], [-3.398, 5.577, 13.876], [-10.346, 0.567, 13.982], [-0.693, 1.94, 14.882], [-4.382, 0.339, 15.023], [-9.289, 4.79, 15.144], [-6.694, 3.973, 15.539], [-3.916, 3.782, 16.555], [-12.412, 5.761, 16.75], [-7.362, 1.748, 16.924], [-4.712, 1.3, 17.414], [-1.18, 3.244, 17.078], [-9.856, 5.43, 17.541], [-10.767, 3.009, 18.454], [-7.168, 5.062, 18.433], [-2.114, 1.002, 18.409], [-8.091, 2.653, 19.305], [-4.482, 4.659, 19.143], [-11.633, 0.556, 19.164], [-1.866, 4.262, 20.008], [-9.002, 0.228, 20.151], [-5.411, 2.266, 20.091], [-11.415, 3.922, 21.031], [-7.852, 6.004, 21.049], [-2.776, 1.898, 21.009], [-5.146, 5.557, 21.655], [-12.279, 1.436, 21.706], [-8.745, 3.562, 21.802], [-2.499, 5.199, 22.975], [-9.682, 1.136, 22.941], [-6.006, 3.234, 22.856]]}, "structure_relaxed_in_r2scan": {"lattice_angstrom": [[-1.519, 6.128, 0.0], [-12.153, 0.0, 0.0], [-4.121, -0.997, 39.283]], "species": ["S", "S", "S", "S", "S", "S", "Y", "O", "Y", "Y", "Y", "Y", "O", "O", "O", "O", "O", "O", "O", "O", "Ga", "Ga", "Ga", "O", "O", "Ga", "O", "O", "Ga", "Ga", "Ga", "Ga", "O", "O", "O", "O", "O", "O", "O", "O", "Ga", "Ga", "Ga", "Ga", "O", "O", "O", "O", "Ga", "Ga", "Ga", "Ga", "O", "O", "O", "O", "O", "O", "O", "O", "Ga", "Ga", "Ga", "Ga", "O", "O", "O", "O", "Ga", "Ga", "Ga", "Ga", "O", "O", "O", "O", "O", "O", "O", "O", "Ga", "Ga", "Ga", "Ga", "O", "O", "O", "O", "Ga", "Ga", "Ga", "Ga", "O", "O", "O", "O", "O", "O", "O", "O", "Ga", "Ga", "Ga", "Ga", "O", "O", "O", "O", "Ga", "Ga", "Ga", "Ga", "O", "O", "O", "O", "O", "O", "O", "O", "Ga", "Ga", "Ga", "Ga", "O", "O", "O", "O", "Ga", "Ga", "Ga", "Ga", "O", "O", "O", "O", "O", "O", "O", "O", "Ga", "Ga", "Ga", "Ga", "O", "O", "O", "O", "Ga", "Ga", "Ga", "Ga", "O", "O", "O", "O", "O", "O", "O", "O", "Ga", "Ga", "Ga", "Ga", "Ga", "O", "O", "Ga", "O", "Ga", "O", "O", "O", "Ga", "Y", "O", "O", "O", "Y", "O", "Y", "Y", "O", "O", "O", "Y", "Y", "S", "S", "S", "Y", "S", "S", "S", "Y", "Y", "Y", "S", "S", "S", "Y", "Y", "Y", "S", "S", "S", "Y", "Y", "Y", "S", "S", "S", "Y", "Y", "Y"], "cartesian_positions_angstrom": [[-7.977, 5.829, -15.871], [-11.496, 3.83, -15.84], [-2.903, 1.876, -15.935], [-2.316, 5.212, -14.25], [-9.996, 0.948, -14.119], [-6.182, 2.816, -14.061], [-3.544, 2.97, -13.311], [-3.104, 0.952, -12.873], [-11.999, 4.744, -12.833], [-6.069, 5.353, -12.539], [-1.047, 1.006, -12.411], [-8.466, 2.149, -12.336], [-1.413, 3.248, -12.054], [-10.472, 3.481, -12.033], [-4.523, 4.065, -11.738], [-7.595, 3.998, -11.65], [-12.218, 6.036, -10.895], [-7.679, 0.433, -10.892], [-4.631, 0.122, -10.594], [-1.502, 0.1, -10.587], [-10.629, 3.329, -10.212], [-1.502, 3.274, -10.164], [-4.543, 3.384, -10.058], [-12.113, 2.259, -9.962], [-9.095, 2.338, -9.975], [-7.558, 3.441, -9.924], [-3.045, 2.343, -9.871], [-6.063, 2.408, -9.765], [-9.15, 0.366, -9.674], [-6.195, 0.502, -9.632], [-3.086, 0.438, -9.504], [-12.12, 0.352, -9.501], [-10.615, 4.669, -8.918], [-1.481, 4.605, -8.859], [-4.561, 4.704, -8.754], [-7.646, 4.789, -8.735], [-10.612, 0.58, -8.188], [-7.634, 0.641, -8.14], [-1.473, 0.6, -8.066], [-4.52, 0.655, -8.045], [-12.142, 4.814, -7.447], [-9.117, 4.906, -7.402], [-3.044, 4.871, -7.393], [-6.079, 4.947, -7.365], [-9.116, 2.954, -7.153], [-12.128, 2.912, -7.147], [-3.023, 2.968, -7.084], [-6.092, 3.005, -7.062], [-10.61, 1.919, -6.843], [-7.591, 1.964, -6.817], [-1.514, 1.95, -6.8], [-4.564, 2.002, -6.791], [-1.486, 5.191, -6.272], [-10.647, 5.199, -6.278], [-7.617, 5.262, -6.226], [-4.543, 5.241, -6.227], [-10.629, 1.497, -5.049], [-7.603, 1.503, -5.036], [-4.559, 1.514, -5.019], [-1.512, 1.502, -5.021], [-1.519, 4.751, -4.484], [-10.634, 4.751, -4.484], [-7.596, 4.751, -4.484], [-4.557, 4.751, -4.484], [-12.153, 3.757, -4.196], [-9.115, 3.757, -4.196], [-6.076, 3.757, -4.196], [-3.038, 3.757, -4.196], [-12.153, 1.848, -3.866], [-9.115, 1.848, -3.866], [-6.076, 1.848, -3.866], [-3.038, 1.848, -3.866], [-1.519, 6.085, -3.178], [-10.634, 6.085, -3.178], [-7.596, 6.085, -3.178], [-4.557, 6.085, -3.178], [-10.634, 2.013, -2.462], [-7.596, 2.013, -2.462], [-4.557, 2.013, -2.462], [-1.519, 2.013, -2.462], [-10.634, 0.123, -1.775], [-7.596, 0.123, -1.775], [-4.557, 0.123, -1.775], [-1.519, 0.123, -1.775], [-12.153, 4.341, -1.445], [-9.115, 4.341, -1.445], [-6.076, 4.341, -1.445], [-3.038, 4.341, -1.445], [-10.634, 3.348, -1.156], [-7.596, 3.348, -1.156], [-4.557, 3.348, -1.156], [-1.519, 3.348, -1.156], [-12.153, 0.476, -0.616], [-9.115, 0.476, -0.616], [-6.076, 0.476, -0.616], [-3.038, 0.476, -0.616], [-10.634, 2.88, 0.616], [-7.596, 2.88, 0.616], [-4.557, 2.88, 0.616], [-1.519, 2.88, 0.616], [-12.153, 0.008, 1.156], [-9.115, 0.008, 1.156], [-6.076, 0.008, 1.156], [-3.038, 0.008, 1.156], [-12.153, 5.143, 1.445], [-9.115, 5.143, 1.445], [-6.076, 5.143, 1.445], [-3.038, 5.143, 1.445], [-12.153, 3.233, 1.775], [-9.115, 3.233, 1.775], [-6.076, 3.233, 1.775], [-3.038, 3.233, 1.775], [-12.153, 1.343, 2.462], [-9.115, 1.343, 2.462], [-6.076, 1.343, 2.462], [-3.038, 1.343, 2.462], [-10.634, 3.399, 3.178], [-7.596, 3.399, 3.178], [-4.557, 3.399, 3.178], [-1.519, 3.399, 3.178], [-10.634, 1.509, 3.866], [-7.596, 1.509, 3.866], [-4.557, 1.509, 3.866], [-1.519, 1.509, 3.866], [-12.153, 5.727, 4.196], [-9.115, 5.727, 4.196], [-6.076, 5.727, 4.196], [-3.038, 5.727, 4.196], [-10.634, 4.734, 4.484], [-7.596, 4.734, 4.484], [-4.557, 4.734, 4.484], [-1.519, 4.734, 4.484], [-12.161, 1.857, 5.021], [-9.111, 1.863, 5.028], [-6.068, 1.856, 5.018], [-3.038, 1.843, 5.028], [-10.62, 4.257, 6.246], [-7.572, 4.268, 6.256], [-4.572, 4.326, 6.28], [-1.52, 4.296, 6.263], [-6.078, 1.319, 6.756], [-3.024, 1.394, 6.804], [-9.116, 1.389, 6.802], [-12.159, 1.421, 6.797], [-10.644, 0.437, 7.09], [-7.606, 0.393, 7.083], [-4.539, 0.432, 7.197], [-1.512, 0.439, 7.211], [-12.133, 4.678, 7.408], [-9.108, 4.616, 7.398], [-3.05, 4.625, 7.464], [-6.061, 4.645, 7.47], [-3.105, 2.743, 8.054], [-6.16, 2.596, 8.111], [-9.1, 2.696, 8.14], [-12.094, 2.78, 8.067], [-7.555, 4.833, 8.73], [-1.572, 4.876, 8.804], [-10.62, 4.878, 8.775], [-4.61, 4.65, 8.928], [-4.637, 2.738, 9.288], [-7.608, 2.682, 9.529], [-10.573, 2.942, 9.51], [-1.325, 3.082, 9.502], [-0.48, 0.291, 10.042], [-10.83, 1.044, 10.017], [-7.942, 0.858, 10.113], [-8.321, 5.559, 10.21], [-4.029, 1.503, 10.506], [-11.068, 5.896, 10.409], [-8.995, 3.652, 10.533], [-11.955, 3.662, 10.575], [-6.152, 3.083, 10.694], [-2.274, 1.896, 11.461], [-5.27, 5.225, 11.092], [-7.372, 5.719, 11.755], [-10.8, 5.433, 12.218], [-3.034, 0.583, 12.581], [-5.24, 1.964, 12.56], [-4.237, 3.94, 12.627], [-8.727, 3.88, 12.732], [-12.164, 3.503, 12.754], [-10.252, 2.372, 13.006], [-13.377, 5.187, 13.53], [-6.929, 3.044, 13.67], [-3.371, 5.483, 13.952], [-10.302, 0.48, 13.974], [-0.707, 1.88, 14.886], [-4.472, 0.369, 15.026], [-9.417, 4.904, 15.07], [-6.815, 4.031, 15.543], [-3.952, 3.823, 16.51], [-12.479, 5.755, 16.757], [-7.454, 1.776, 16.885], [-4.789, 1.344, 17.407], [-1.219, 3.226, 17.03], [-9.908, 5.459, 17.554], [-10.846, 3.047, 18.452], [-7.218, 5.077, 18.318], [-2.171, 1.058, 18.422], [-8.134, 2.699, 19.272], [-4.557, 4.705, 19.111], [-11.664, 0.577, 19.16], [-1.926, 4.314, 20.034], [-9.045, 0.264, 20.11], [-5.454, 2.308, 20.064], [-11.441, 3.972, 20.996], [-7.898, 6.02, 20.912], [-2.836, 1.957, 20.974], [-5.157, 5.611, 21.62], [-12.311, 1.494, 21.699], [-8.775, 3.596, 21.798], [-2.543, 5.274, 22.875], [-9.676, 1.143, 22.768], [-6.038, 3.247, 22.655]]}}, {"contact_face": "(311)", "contact_strains_percent": [5.2, -6.8], "area_angstrom2": 74.5, "formula": "Ga64O106S21Y24", "electron_barrier_eV": -0.58, "hole_barrier_eV": 4.77, "interface_energy_J_per_m2": -2.6, "rough_electron_barriers_at_the_semiconductors_upper_and_lower_faces_from_the_field_in_its_middle_eV": [-0.28, -0.89], "k_mesh": [4, 2, 1], "largest_force_eV_per_angstrom": 0.107, "relaxation_settled": true, "thickest_mixed_layer_angstrom": 1.8, "contact_atoms": 45, "contact_atoms_over_3.6_angstrom_from_the_semiconductors": 23, "structure_from_the_learned_potential": {"lattice_angstrom": [[-1.519, 6.128, 0.0], [-12.153, 0.0, 0.0], [-3.409, 2.965, 38.684]], "species": ["S", "S", "S", "Y", "S", "S", "S", "O", "Y", "O", "Y", "Y", "Y", "O", "O", "O", "Y", "O", "O", "O", "O", "Ga", "Ga", "O", "O", "Ga", "O", "O", "Ga", "Ga", "Ga", "Ga", "Ga", "O", "O", "O", "O", "O", "O", "O", "O", "Ga", "Ga", "Ga", "Ga", "O", "O", "O", "O", "Ga", "Ga", "Ga", "Ga", "O", "O", "O", "O", "O", "O", "O", "O", "Ga", "Ga", "Ga", "Ga", "O", "O", "O", "O", "Ga", "Ga", "Ga", "Ga", "O", "O", "O", "O", "O", "O", "O", "O", "Ga", "Ga", "Ga", "Ga", "O", "O", "O", "O", "Ga", "Ga", "Ga", "Ga", "O", "O", "O", "O", "O", "O", "O", "O", "Ga", "Ga", "Ga", "Ga", "O", "O", "O", "O", "Ga", "Ga", "Ga", "Ga", "O", "O", "O", "O", "O", "O", "O", "O", "Ga", "Ga", "Ga", "Ga", "O", "O", "O", "O", "Ga", "Ga", "Ga", "Ga", "O", "O", "O", "O", "O", "O", "O", "O", "Ga", "Ga", "Ga", "Ga", "O", "O", "O", "O", "Ga", "Ga", "Ga", "Ga", "O", "O", "O", "O", "O", "O", "O", "O", "Ga", "Ga", "Ga", "Ga", "O", "Ga", "O", "O", "O", "Ga", "Ga", "Ga", "O", "O", "O", "O", "O", "O", "O", "Y", "Y", "O", "Y", "O", "Y", "Y", "S", "S", "S", "Y", "S", "S", "S", "Y", "Y", "Y", "S", "S", "S", "Y", "Y", "Y", "S", "S", "S", "Y", "Y", "Y", "S", "S", "S", "Y", "Y", "Y"], "cartesian_positions_angstrom": [[-11.852, 4.372, -15.945], [-3.172, 2.377, -15.778], [-6.644, 0.294, -15.747], [-5.713, 2.724, -14.688], [-8.443, 2.913, -14.385], [-5.213, 5.368, -13.978], [-12.291, 1.396, -13.794], [-10.733, 5.864, -13.442], [-12.227, 4.309, -13.208], [-4.718, 2.451, -12.852], [-8.821, 5.105, -12.806], [-9.862, 1.467, -12.471], [-2.789, 1.516, -12.485], [-1.821, 3.576, -12.056], [-10.516, 3.644, -11.958], [-7.278, 3.972, -11.676], [-5.082, 4.199, -11.578], [-1.713, 0.091, -10.889], [-7.66, 0.101, -10.889], [-10.658, 0.068, -10.864], [-4.426, 0.061, -10.777], [-1.612, 3.401, -10.241], [-10.71, 3.327, -10.138], [-9.165, 2.246, -10.121], [-3.168, 2.36, -10.112], [-7.595, 3.22, -10.06], [-5.995, 2.276, -9.995], [-12.251, 2.327, -10.016], [-6.091, 0.293, -9.863], [-12.233, 0.382, -9.827], [-9.148, 0.345, -9.573], [-3.01, 0.388, -9.532], [-4.555, 2.722, -8.906], [-1.612, 4.711, -8.947], [-4.634, 4.596, -8.866], [-10.639, 4.641, -8.88], [-7.563, 4.658, -8.855], [-4.511, 0.738, -8.19], [-7.594, 0.581, -8.231], [-10.632, 0.595, -8.189], [-1.572, 0.63, -8.193], [-9.102, 4.856, -7.436], [-12.149, 4.886, -7.434], [-6.091, 4.839, -7.432], [-3.042, 4.933, -7.427], [-3.168, 2.9, -7.291], [-5.968, 2.843, -7.245], [-9.082, 2.916, -7.261], [-12.158, 2.951, -7.242], [-7.595, 1.876, -6.875], [-10.631, 1.943, -6.859], [-1.524, 1.986, -6.876], [-4.544, 1.751, -6.608], [-1.538, 5.149, -6.306], [-10.617, 5.185, -6.296], [-7.566, 5.214, -6.297], [-4.582, 5.225, -6.297], [-10.638, 1.5, -5.088], [-7.568, 1.508, -5.097], [-4.555, 1.346, -4.931], [-1.554, 1.53, -5.114], [-1.519, 4.751, -4.484], [-10.634, 4.751, -4.484], [-7.596, 4.751, -4.484], [-4.557, 4.751, -4.484], [-12.153, 3.757, -4.196], [-9.115, 3.757, -4.196], [-6.076, 3.757, -4.196], [-3.038, 3.757, -4.196], [-12.153, 1.848, -3.866], [-9.115, 1.848, -3.866], [-6.076, 1.848, -3.866], [-3.038, 1.848, -3.866], [-1.519, 6.085, -3.178], [-10.634, 6.085, -3.178], [-7.596, 6.085, -3.178], [-4.557, 6.085, -3.178], [-10.634, 2.013, -2.462], [-7.596, 2.013, -2.462], [-4.557, 2.013, -2.462], [-1.519, 2.013, -2.462], [-10.634, 0.123, -1.775], [-7.596, 0.123, -1.775], [-4.557, 0.123, -1.775], [-1.519, 0.123, -1.775], [-12.153, 4.341, -1.445], [-9.115, 4.341, -1.445], [-6.076, 4.341, -1.445], [-3.038, 4.341, -1.445], [-10.634, 3.348, -1.156], [-7.596, 3.348, -1.156], [-4.557, 3.348, -1.156], [-1.519, 3.348, -1.156], [-12.153, 0.476, -0.616], [-9.115, 0.476, -0.616], [-6.076, 0.476, -0.616], [-3.038, 0.476, -0.616], [-10.634, 2.88, 0.616], [-7.596, 2.88, 0.616], [-4.557, 2.88, 0.616], [-1.519, 2.88, 0.616], [-12.153, 0.008, 1.156], [-9.115, 0.008, 1.156], [-6.076, 0.008, 1.156], [-3.038, 0.008, 1.156], [-12.153, 5.143, 1.445], [-9.115, 5.143, 1.445], [-6.076, 5.143, 1.445], [-3.038, 5.143, 1.445], [-12.153, 3.233, 1.775], [-9.115, 3.233, 1.775], [-6.076, 3.233, 1.775], [-3.038, 3.233, 1.775], [-12.153, 1.343, 2.462], [-9.115, 1.343, 2.462], [-6.076, 1.343, 2.462], [-3.038, 1.343, 2.462], [-10.634, 3.399, 3.178], [-7.596, 3.399, 3.178], [-4.557, 3.399, 3.178], [-1.519, 3.399, 3.178], [-10.634, 1.509, 3.866], [-7.596, 1.509, 3.866], [-4.557, 1.509, 3.866], [-1.519, 1.509, 3.866], [-12.153, 5.727, 4.196], [-9.115, 5.727, 4.196], [-6.076, 5.727, 4.196], [-3.038, 5.727, 4.196], [-10.634, 4.734, 4.484], [-7.596, 4.734, 4.484], [-4.557, 4.734, 4.484], [-1.519, 4.734, 4.484], [-12.158, 1.872, 5.049], [-9.117, 1.861, 5.061], [-6.068, 1.884, 5.036], [-3.04, 1.882, 5.076], [-10.63, 4.251, 6.266], [-7.612, 4.273, 6.256], [-4.53, 4.35, 6.327], [-1.534, 4.345, 6.34], [-6.106, 1.342, 6.748], [-12.12, 1.379, 6.78], [-3.05, 1.414, 6.821], [-9.105, 1.406, 6.818], [-7.608, 0.37, 7.155], [-10.62, 0.416, 7.218], [-1.516, 0.497, 7.269], [-4.563, 0.439, 7.235], [-6.117, 4.637, 7.344], [-12.099, 4.644, 7.39], [-9.132, 4.576, 7.406], [-3.034, 4.724, 7.489], [-6.1, 2.731, 8.017], [-12.116, 2.745, 8.082], [-9.116, 2.733, 8.137], [-3.046, 2.74, 8.25], [-7.56, 4.773, 8.793], [-10.693, 4.756, 8.895], [-4.502, 4.804, 8.98], [-1.616, 4.788, 9.02], [-1.389, 2.865, 9.307], [-4.714, 2.904, 9.314], [-7.641, 2.883, 9.514], [-10.671, 2.93, 9.706], [-7.606, 0.984, 9.848], [-7.59, 6.127, 9.997], [-4.517, 1.086, 10.012], [-10.641, 0.995, 10.042], [-1.556, 1.023, 10.05], [-10.626, 6.108, 10.172], [-1.5, 6.101, 10.319], [-4.591, 6.06, 10.33], [-6.062, 3.197, 10.624], [-9.096, 3.244, 10.711], [-12.34, 3.083, 10.771], [-7.454, 5.909, 11.819], [-10.574, 5.424, 11.878], [-3.269, 3.11, 11.958], [-4.366, 6.127, 12.171], [-5.3, 1.896, 12.234], [-1.453, 1.928, 12.236], [-1.595, 6.087, 12.259], [-8.542, 4.243, 12.523], [-7.17, 2.687, 13.275], [-3.23, 4.71, 13.371], [-11.824, 5.878, 13.45], [-12.902, 3.602, 14.285], [-9.441, 5.64, 14.726], [-4.344, 2.094, 14.733], [-7.062, 2.039, 15.263], [-1.17, 0.197, 15.912], [-9.714, 2.24, 16.15], [-6.337, 4.425, 16.318], [-3.712, 0.674, 16.868], [-8.927, 4.68, 17.147], [-12.363, 2.639, 16.819], [-11.544, 5.047, 17.856], [-2.858, 3.056, 17.811], [-6.418, 1.017, 17.865], [-1.992, 5.48, 18.543], [-5.533, 3.431, 18.716], [-9.087, 1.349, 18.741], [-8.161, 3.763, 19.617], [-11.743, 1.767, 19.444], [-4.615, 5.835, 19.519], [-10.807, 4.156, 20.405], [-2.208, 2.137, 20.312], [-5.754, 0.081, 20.382], [-4.819, 2.501, 21.223], [-8.372, 0.442, 21.295], [-1.359, 4.587, 21.101], [-7.436, 2.874, 22.112], [-11.09, 0.873, 22.044], [-3.939, 4.852, 22.276]]}, "structure_relaxed_in_r2scan": {"lattice_angstrom": [[-1.519, 6.128, 0.0], [-12.153, 0.0, 0.0], [-3.484, 3.019, 38.619]], "species": ["S", "S", "S", "Y", "S", "S", "S", "O", "Y", "O", "Y", "Y", "Y", "O", "O", "O", "Y", "O", "O", "O", "O", "Ga", "Ga", "O", "O", "Ga", "O", "O", "Ga", "Ga", "Ga", "Ga", "Ga", "O", "O", "O", "O", "O", "O", "O", "O", "Ga", "Ga", "Ga", "Ga", "O", "O", "O", "O", "Ga", "Ga", "Ga", "Ga", "O", "O", "O", "O", "O", "O", "O", "O", "Ga", "Ga", "Ga", "Ga", "O", "O", "O", "O", "Ga", "Ga", "Ga", "Ga", "O", "O", "O", "O", "O", "O", "O", "O", "Ga", "Ga", "Ga", "Ga", "O", "O", "O", "O", "Ga", "Ga", "Ga", "Ga", "O", "O", "O", "O", "O", "O", "O", "O", "Ga", "Ga", "Ga", "Ga", "O", "O", "O", "O", "Ga", "Ga", "Ga", "Ga", "O", "O", "O", "O", "O", "O", "O", "O", "Ga", "Ga", "Ga", "Ga", "O", "O", "O", "O", "Ga", "Ga", "Ga", "Ga", "O", "O", "O", "O", "O", "O", "O", "O", "Ga", "Ga", "Ga", "Ga", "O", "O", "O", "O", "Ga", "Ga", "Ga", "Ga", "O", "O", "O", "O", "O", "O", "O", "O", "Ga", "Ga", "Ga", "Ga", "O", "Ga", "O", "O", "O", "Ga", "Ga", "Ga", "O", "O", "O", "O", "O", "O", "O", "Y", "Y", "O", "Y", "O", "Y", "Y", "S", "S", "S", "Y", "S", "S", "S", "Y", "Y", "Y", "S", "S", "S", "Y", "Y", "Y", "S", "S", "S", "Y", "Y", "Y", "S", "S", "S", "Y", "Y", "Y"], "cartesian_positions_angstrom": [[-11.772, 4.302, -15.925], [-3.115, 2.323, -15.737], [-6.6, 0.234, -15.689], [-5.669, 2.681, -14.759], [-8.405, 2.882, -14.334], [-5.154, 5.331, -13.987], [-12.282, 1.334, -13.771], [-10.748, 5.859, -13.421], [-12.247, 4.315, -13.234], [-4.725, 2.413, -12.861], [-8.81, 5.13, -12.875], [-9.874, 1.482, -12.497], [-2.78, 1.499, -12.546], [-1.82, 3.558, -12.06], [-10.539, 3.65, -11.97], [-7.299, 4.009, -11.666], [-5.114, 4.17, -11.64], [-1.71, 0.111, -10.898], [-7.657, 0.095, -10.9], [-10.652, 0.073, -10.858], [-4.419, 0.049, -10.782], [-1.618, 3.386, -10.247], [-10.714, 3.334, -10.157], [-9.172, 2.252, -10.122], [-3.173, 2.355, -10.104], [-7.61, 3.232, -10.068], [-6.009, 2.279, -9.996], [-12.249, 2.325, -10.004], [-6.084, 0.293, -9.901], [-12.236, 0.381, -9.856], [-9.145, 0.349, -9.591], [-3.012, 0.394, -9.554], [-4.563, 2.737, -8.923], [-1.604, 4.712, -8.95], [-4.623, 4.609, -8.84], [-10.642, 4.641, -8.881], [-7.576, 4.668, -8.849], [-4.512, 0.734, -8.189], [-7.617, 0.582, -8.22], [-10.619, 0.593, -8.176], [-1.576, 0.629, -8.197], [-9.107, 4.867, -7.45], [-12.153, 4.888, -7.451], [-6.096, 4.861, -7.438], [-3.041, 4.941, -7.436], [-3.156, 2.908, -7.28], [-5.979, 2.854, -7.231], [-9.088, 2.928, -7.223], [-12.158, 2.955, -7.2], [-7.596, 1.884, -6.876], [-10.631, 1.94, -6.863], [-1.527, 1.978, -6.878], [-4.543, 1.769, -6.618], [-1.536, 5.167, -6.295], [-10.622, 5.183, -6.285], [-7.573, 5.222, -6.283], [-4.583, 5.228, -6.28], [-10.636, 1.515, -5.064], [-7.575, 1.522, -5.071], [-4.556, 1.379, -4.92], [-1.545, 1.539, -5.084], [-1.519, 4.751, -4.484], [-10.634, 4.751, -4.484], [-7.596, 4.751, -4.484], [-4.557, 4.751, -4.484], [-12.153, 3.757, -4.196], [-9.115, 3.757, -4.196], [-6.076, 3.757, -4.196], [-3.038, 3.757, -4.196], [-12.153, 1.848, -3.866], [-9.115, 1.848, -3.866], [-6.076, 1.848, -3.866], [-3.038, 1.848, -3.866], [-1.519, 6.085, -3.178], [-10.634, 6.085, -3.178], [-7.596, 6.085, -3.178], [-4.557, 6.085, -3.178], [-10.634, 2.013, -2.462], [-7.596, 2.013, -2.462], [-4.557, 2.013, -2.462], [-1.519, 2.013, -2.462], [-10.634, 0.123, -1.775], [-7.596, 0.123, -1.775], [-4.557, 0.123, -1.775], [-1.519, 0.123, -1.775], [-12.153, 4.341, -1.445], [-9.115, 4.341, -1.445], [-6.076, 4.341, -1.445], [-3.038, 4.341, -1.445], [-10.634, 3.348, -1.156], [-7.596, 3.348, -1.156], [-4.557, 3.348, -1.156], [-1.519, 3.348, -1.156], [-12.153, 0.476, -0.616], [-9.115, 0.476, -0.616], [-6.076, 0.476, -0.616], [-3.038, 0.476, -0.616], [-10.634, 2.88, 0.616], [-7.596, 2.88, 0.616], [-4.557, 2.88, 0.616], [-1.519, 2.88, 0.616], [-12.153, 0.008, 1.156], [-9.115, 0.008, 1.156], [-6.076, 0.008, 1.156], [-3.038, 0.008, 1.156], [-12.153, 5.143, 1.445], [-9.115, 5.143, 1.445], [-6.076, 5.143, 1.445], [-3.038, 5.143, 1.445], [-12.153, 3.233, 1.775], [-9.115, 3.233, 1.775], [-6.076, 3.233, 1.775], [-3.038, 3.233, 1.775], [-12.153, 1.343, 2.462], [-9.115, 1.343, 2.462], [-6.076, 1.343, 2.462], [-3.038, 1.343, 2.462], [-10.634, 3.399, 3.178], [-7.596, 3.399, 3.178], [-4.557, 3.399, 3.178], [-1.519, 3.399, 3.178], [-10.634, 1.509, 3.866], [-7.596, 1.509, 3.866], [-4.557, 1.509, 3.866], [-1.519, 1.509, 3.866], [-12.153, 5.727, 4.196], [-9.115, 5.727, 4.196], [-6.076, 5.727, 4.196], [-3.038, 5.727, 4.196], [-10.634, 4.734, 4.484], [-7.596, 4.734, 4.484], [-4.557, 4.734, 4.484], [-1.519, 4.734, 4.484], [-12.154, 1.857, 5.029], [-9.114, 1.849, 5.04], [-6.074, 1.864, 5.016], [-3.041, 1.861, 5.048], [-10.637, 4.259, 6.26], [-7.611, 4.266, 6.244], [-4.534, 4.33, 6.301], [-1.529, 4.332, 6.313], [-6.1, 1.35, 6.758], [-12.128, 1.388, 6.791], [-3.05, 1.423, 6.826], [-9.104, 1.404, 6.824], [-7.605, 0.364, 7.107], [-10.621, 0.411, 7.16], [-1.52, 0.474, 7.206], [-4.562, 0.422, 7.177], [-6.109, 4.624, 7.365], [-12.114, 4.639, 7.423], [-9.135, 4.57, 7.427], [-3.033, 4.705, 7.486], [-6.088, 2.725, 8.02], [-12.131, 2.738, 8.085], [-9.1, 2.727, 8.128], [-3.047, 2.743, 8.232], [-7.578, 4.77, 8.78], [-10.678, 4.753, 8.887], [-4.53, 4.808, 8.944], [-1.576, 4.796, 8.97], [-1.397, 2.864, 9.338], [-4.704, 2.908, 9.346], [-7.651, 2.874, 9.541], [-10.684, 2.928, 9.753], [-7.62, 0.972, 9.836], [-7.592, 6.127, 9.995], [-4.519, 1.077, 10.009], [-10.646, 0.991, 10.026], [-1.558, 1.015, 10.058], [-10.638, 6.097, 10.204], [-1.505, 6.083, 10.348], [-4.589, 6.047, 10.349], [-6.074, 3.181, 10.622], [-9.1, 3.25, 10.727], [-12.338, 3.082, 10.783], [-7.466, 5.888, 11.803], [-10.604, 5.427, 11.9], [-3.286, 3.122, 11.943], [-4.379, 6.124, 12.194], [-5.317, 1.875, 12.259], [-1.477, 1.916, 12.27], [-1.59, 6.104, 12.282], [-8.539, 4.243, 12.571], [-7.152, 2.69, 13.274], [-3.246, 4.692, 13.419], [-11.828, 5.888, 13.512], [-12.887, 3.594, 14.27], [-9.399, 5.677, 14.694], [-4.297, 2.114, 14.705], [-7.04, 2.063, 15.287], [-1.143, 0.209, 15.891], [-9.709, 2.258, 16.061], [-6.302, 4.459, 16.27], [-3.683, 0.694, 16.853], [-8.922, 4.698, 17.12], [-12.319, 2.672, 16.839], [-11.525, 5.084, 17.798], [-2.847, 3.063, 17.801], [-6.39, 1.026, 17.831], [-1.963, 5.496, 18.531], [-5.544, 3.448, 18.679], [-9.086, 1.37, 18.7], [-8.168, 3.775, 19.558], [-11.744, 1.782, 19.424], [-4.616, 5.842, 19.488], [-10.808, 4.172, 20.349], [-2.21, 2.138, 20.289], [-5.78, 0.088, 20.346], [-4.835, 2.51, 21.181], [-8.394, 0.447, 21.252], [-1.377, 4.584, 21.083], [-7.474, 2.88, 22.016], [-11.07, 0.875, 21.963], [-3.965, 4.841, 22.209]]}}, {"contact_face": "(311)", "contact_strains_percent": [5.2, -6.8], "area_angstrom2": 74.5, "formula": "Ga64O105S20Y23", "electron_barrier_eV": -0.06, "hole_barrier_eV": 4.25, "interface_energy_J_per_m2": -2.71, "rough_electron_barriers_at_the_semiconductors_upper_and_lower_faces_from_the_field_in_its_middle_eV": [-0.22, 0.1], "k_mesh": [4, 2, 1], "largest_force_eV_per_angstrom": 0.066, "relaxation_settled": true, "thickest_mixed_layer_angstrom": 1.5, "contact_atoms": 43, "contact_atoms_over_3.6_angstrom_from_the_semiconductors": 20, "structure_from_the_learned_potential": {"lattice_angstrom": [[-1.519, 6.128, 0.0], [-12.153, 0.0, 0.0], [3.219, -0.191, 37.187]], "species": ["S", "S", "S", "Y", "O", "Y", "S", "S", "Y", "Y", "Y", "O", "Y", "O", "O", "O", "O", "O", "O", "O", "Ga", "Ga", "Ga", "Ga", "O", "O", "O", "O", "Ga", "Ga", "Ga", "Ga", "O", "O", "O", "O", "O", "O", "O", "O", "Ga", "Ga", "Ga", "Ga", "O", "O", "O", "O", "Ga", "Ga", "Ga", "Ga", "O", "O", "O", "O", "O", "O", "O", "O", "Ga", "Ga", "Ga", "Ga", "O", "O", "O", "O", "Ga", "Ga", "Ga", "Ga", "O", "O", "O", "O", "O", "O", "O", "O", "Ga", "Ga", "Ga", "Ga", "O", "O", "O", "O", "Ga", "Ga", "Ga", "Ga", "O", "O", "O", "O", "O", "O", "O", "O", "Ga", "Ga", "Ga", "Ga", "O", "O", "O", "O", "Ga", "Ga", "Ga", "Ga", "O", "O", "O", "O", "O", "O", "O", "O", "Ga", "Ga", "Ga", "Ga", "O", "O", "O", "O", "Ga", "Ga", "Ga", "Ga", "O", "O", "O", "O", "O", "O", "O", "O", "Ga", "Ga", "Ga", "Ga", "O", "O", "O", "O", "Ga", "Ga", "Ga", "Ga", "O", "O", "O", "O", "O", "O", "O", "O", "Ga", "Ga", "Ga", "Ga", "O", "O", "Ga", "O", "O", "Ga", "Ga", "Ga", "O", "O", "O", "O", "O", "O", "O", "O", "Y", "Y", "Y", "Y", "Y", "S", "S", "S", "S", "S", "S", "Y", "Y", "Y", "S", "S", "S", "Y", "Y", "Y", "S", "S", "S", "Y", "Y", "Y", "S", "S", "S", "Y", "Y", "Y"], "cartesian_positions_angstrom": [[-3.58, 4.234, -15.046], [-7.573, 4.436, -15.06], [-11.604, 4.241, -15.02], [-1.461, 2.559, -13.983], [-0.201, 0.676, -13.705], [-5.806, 3.029, -13.547], [-3.796, 1.104, -13.513], [-8.076, 0.948, -13.567], [-9.38, 3.234, -13.411], [-12.015, 5.592, -12.585], [-3.322, 5.477, -12.548], [-1.538, 4.018, -12.177], [-7.486, 5.932, -12.122], [-7.608, 3.75, -12.086], [-4.734, 3.94, -11.967], [-10.692, 3.951, -11.94], [-10.63, 0.18, -10.676], [-1.526, 0.149, -10.666], [-7.475, 0.038, -10.634], [-4.6, 0.082, -10.587], [-1.541, 3.409, -10.281], [-4.59, 3.381, -10.171], [-7.605, 3.341, -10.166], [-10.65, 3.353, -10.158], [-3.052, 2.384, -10.096], [-9.121, 2.327, -10.084], [-6.087, 2.323, -10.06], [-12.194, 2.377, -10.066], [-9.062, 0.429, -9.542], [-3.055, 0.482, -9.505], [-12.163, 0.49, -9.492], [-6.071, 0.468, -9.317], [-1.523, 4.689, -8.927], [-10.629, 4.676, -8.869], [-4.564, 4.683, -8.86], [-7.589, 4.623, -8.82], [-10.635, 0.623, -8.144], [-1.53, 0.634, -8.13], [-7.608, 0.622, -8.095], [-4.544, 0.632, -8.08], [-12.156, 4.845, -7.436], [-3.039, 4.848, -7.437], [-6.066, 4.817, -7.404], [-9.122, 4.814, -7.397], [-3.035, 2.93, -7.208], [-6.075, 2.9, -7.193], [-12.148, 2.924, -7.209], [-9.126, 2.904, -7.194], [-10.645, 1.933, -6.799], [-1.516, 1.967, -6.802], [-7.605, 1.96, -6.773], [-4.541, 1.972, -6.767], [-1.52, 5.18, -6.299], [-10.64, 5.187, -6.286], [-7.595, 5.18, -6.283], [-4.553, 5.177, -6.284], [-10.636, 1.477, -5.045], [-7.596, 1.474, -5.035], [-4.556, 1.476, -5.032], [-1.52, 1.487, -5.051], [-1.519, 4.751, -4.484], [-10.634, 4.751, -4.484], [-7.596, 4.751, -4.484], [-4.557, 4.751, -4.484], [-12.153, 3.757, -4.196], [-9.115, 3.757, -4.196], [-6.076, 3.757, -4.196], [-3.038, 3.757, -4.196], [-12.153, 1.848, -3.866], [-9.115, 1.848, -3.866], [-6.076, 1.848, -3.866], [-3.038, 1.848, -3.866], [-1.519, 6.085, -3.178], [-10.634, 6.085, -3.178], [-7.596, 6.085, -3.178], [-4.557, 6.085, -3.178], [-10.634, 2.013, -2.462], [-7.596, 2.013, -2.462], [-4.557, 2.013, -2.462], [-1.519, 2.013, -2.462], [-10.634, 0.123, -1.775], [-7.596, 0.123, -1.775], [-4.557, 0.123, -1.775], [-1.519, 0.123, -1.775], [-12.153, 4.341, -1.445], [-9.115, 4.341, -1.445], [-6.076, 4.341, -1.445], [-3.038, 4.341, -1.445], [-10.634, 3.348, -1.156], [-7.596, 3.348, -1.156], [-4.557, 3.348, -1.156], [-1.519, 3.348, -1.156], [-12.153, 0.476, -0.616], [-9.115, 0.476, -0.616], [-6.076, 0.476, -0.616], [-3.038, 0.476, -0.616], [-10.634, 2.88, 0.616], [-7.596, 2.88, 0.616], [-4.557, 2.88, 0.616], [-1.519, 2.88, 0.616], [-12.153, 0.008, 1.156], [-9.115, 0.008, 1.156], [-6.076, 0.008, 1.156], [-3.038, 0.008, 1.156], [-12.153, 5.143, 1.445], [-9.115, 5.143, 1.445], [-6.076, 5.143, 1.445], [-3.038, 5.143, 1.445], [-12.153, 3.233, 1.775], [-9.115, 3.233, 1.775], [-6.076, 3.233, 1.775], [-3.038, 3.233, 1.775], [-12.153, 1.343, 2.462], [-9.115, 1.343, 2.462], [-6.076, 1.343, 2.462], [-3.038, 1.343, 2.462], [-10.634, 3.399, 3.178], [-7.596, 3.399, 3.178], [-4.557, 3.399, 3.178], [-1.519, 3.399, 3.178], [-10.634, 1.509, 3.866], [-7.596, 1.509, 3.866], [-4.557, 1.509, 3.866], [-1.519, 1.509, 3.866], [-12.153, 5.727, 4.196], [-9.115, 5.727, 4.196], [-6.076, 5.727, 4.196], [-3.038, 5.727, 4.196], [-10.634, 4.734, 4.484], [-7.596, 4.734, 4.484], [-4.557, 4.734, 4.484], [-1.519, 4.734, 4.484], [-12.15, 1.884, 5.06], [-9.118, 1.868, 5.047], [-6.08, 1.872, 5.042], [-3.034, 1.884, 5.039], [-10.638, 4.293, 6.299], [-7.596, 4.29, 6.274], [-4.564, 4.28, 6.269], [-1.506, 4.27, 6.282], [-3.033, 1.405, 6.784], [-6.088, 1.384, 6.788], [-9.115, 1.388, 6.795], [-12.15, 1.446, 6.821], [-4.552, 0.428, 7.146], [-7.604, 0.41, 7.189], [-1.506, 0.445, 7.184], [-10.649, 0.437, 7.209], [-3.05, 4.647, 7.363], [-6.089, 4.646, 7.401], [-12.144, 4.64, 7.425], [-9.095, 4.627, 7.418], [-6.096, 2.74, 8.087], [-9.111, 2.739, 8.096], [-3.044, 2.743, 8.114], [-12.155, 2.73, 8.242], [-1.544, 4.796, 8.817], [-4.543, 4.828, 8.81], [-7.615, 4.79, 8.866], [-10.711, 4.786, 8.943], [-4.59, 2.871, 9.389], [-10.547, 2.894, 9.455], [-1.621, 2.997, 9.562], [-7.536, 2.905, 9.554], [-4.659, 0.996, 9.875], [-1.589, 1.034, 9.952], [-13.671, 6.17, 9.985], [-10.628, 1.045, 9.998], [-7.591, 1.002, 10.006], [-4.672, 6.152, 10.076], [-7.633, 6.072, 10.22], [-10.621, 6.137, 10.248], [-5.996, 3.334, 10.647], [-9.088, 3.194, 10.661], [-3.188, 3.167, 10.746], [-12.58, 3.146, 11.071], [-1.723, 5.79, 11.792], [-10.569, 5.36, 11.925], [-4.661, 6.004, 11.998], [-7.513, 5.543, 12.008], [-1.313, 1.439, 12.229], [-4.644, 3.82, 12.229], [-8.925, 3.958, 12.596], [-12.368, 4.639, 12.725], [-4.934, 0.412, 13.581], [-6.692, 2.474, 13.648], [-11.074, 2.428, 13.737], [-3.038, 2.429, 13.937], [-8.695, 5.217, 15.284], [-4.815, 5.211, 15.382], [-12.855, 5.221, 15.458], [-6.81, 3.475, 16.11], [-10.872, 3.523, 16.118], [-2.767, 3.618, 16.257], [-4.891, 1.869, 17.078], [-8.94, 1.865, 17.066], [-0.848, 1.893, 17.086], [-7.008, 0.192, 17.902], [-11.062, 0.224, 17.957], [-2.964, 0.229, 17.945], [-6.602, 4.643, 18.666], [-10.642, 4.678, 18.738], [-2.548, 4.688, 18.755], [-8.711, 3.01, 19.583], [-0.613, 3.015, 19.588], [-4.664, 3.017, 19.582], [-6.796, 1.36, 20.458], [-10.792, 1.397, 20.521], [-2.73, 1.403, 20.512], [-10.414, 5.802, 21.288], [-2.264, 5.846, 21.189], [-6.369, 5.806, 21.112]]}, "structure_relaxed_in_r2scan": {"lattice_angstrom": [[-1.519, 6.128, 0.0], [-12.153, 0.0, 0.0], [3.16, -0.243, 37.078]], "species": ["S", "S", "S", "Y", "O", "Y", "S", "S", "Y", "Y", "Y", "O", "Y", "O", "O", "O", "O", "O", "O", "O", "Ga", "Ga", "Ga", "Ga", "O", "O", "O", "O", "Ga", "Ga", "Ga", "Ga", "O", "O", "O", "O", "O", "O", "O", "O", "Ga", "Ga", "Ga", "Ga", "O", "O", "O", "O", "Ga", "Ga", "Ga", "Ga", "O", "O", "O", "O", "O", "O", "O", "O", "Ga", "Ga", "Ga", "Ga", "O", "O", "O", "O", "Ga", "Ga", "Ga", "Ga", "O", "O", "O", "O", "O", "O", "O", "O", "Ga", "Ga", "Ga", "Ga", "O", "O", "O", "O", "Ga", "Ga", "Ga", "Ga", "O", "O", "O", "O", "O", "O", "O", "O", "Ga", "Ga", "Ga", "Ga", "O", "O", "O", "O", "Ga", "Ga", "Ga", "Ga", "O", "O", "O", "O", "O", "O", "O", "O", "Ga", "Ga", "Ga", "Ga", "O", "O", "O", "O", "Ga", "Ga", "Ga", "Ga", "O", "O", "O", "O", "O", "O", "O", "O", "Ga", "Ga", "Ga", "Ga", "O", "O", "O", "O", "Ga", "Ga", "Ga", "Ga", "O", "O", "O", "O", "O", "O", "O", "O", "Ga", "Ga", "Ga", "Ga", "O", "O", "Ga", "O", "O", "Ga", "Ga", "Ga", "O", "O", "O", "O", "O", "O", "O", "O", "Y", "Y", "Y", "Y", "Y", "S", "S", "S", "S", "S", "S", "Y", "Y", "Y", "S", "S", "S", "Y", "Y", "Y", "S", "S", "S", "Y", "Y", "Y", "S", "S", "S", "Y", "Y", "Y"], "cartesian_positions_angstrom": [[-3.522, 4.269, -15.017], [-7.582, 4.488, -14.997], [-11.596, 4.245, -14.996], [-1.518, 2.571, -14.05], [-0.159, 0.646, -13.672], [-5.735, 3.014, -13.676], [-3.769, 1.074, -13.432], [-8.104, 0.946, -13.495], [-9.397, 3.23, -13.466], [-12.01, 5.595, -12.607], [-3.306, 5.492, -12.567], [-1.535, 4.018, -12.119], [-7.47, 5.93, -12.175], [-7.649, 3.765, -12.037], [-4.747, 3.936, -11.964], [-10.671, 3.941, -11.913], [-10.622, 0.174, -10.654], [-1.529, 0.136, -10.635], [-7.459, 0.069, -10.606], [-4.622, 0.103, -10.558], [-1.537, 3.405, -10.297], [-4.597, 3.386, -10.204], [-7.611, 3.353, -10.189], [-10.643, 3.354, -10.166], [-3.053, 2.4, -10.02], [-9.121, 2.341, -9.959], [-6.092, 2.364, -9.934], [-12.191, 2.386, -9.993], [-9.047, 0.43, -9.579], [-3.06, 0.487, -9.532], [-12.156, 0.489, -9.512], [-6.073, 0.487, -9.331], [-1.52, 4.68, -8.894], [-10.628, 4.679, -8.842], [-4.564, 4.68, -8.837], [-7.596, 4.623, -8.785], [-10.649, 0.619, -8.111], [-1.531, 0.633, -8.106], [-7.602, 0.618, -8.06], [-4.55, 0.63, -8.049], [-12.158, 4.856, -7.456], [-3.041, 4.856, -7.461], [-6.07, 4.827, -7.425], [-9.12, 4.826, -7.414], [-3.036, 2.944, -7.132], [-6.076, 2.922, -7.096], [-12.149, 2.94, -7.134], [-9.129, 2.923, -7.102], [-10.646, 1.933, -6.802], [-1.517, 1.965, -6.808], [-7.606, 1.962, -6.776], [-4.544, 1.972, -6.769], [-1.523, 5.183, -6.28], [-10.642, 5.194, -6.267], [-7.596, 5.191, -6.259], [-4.553, 5.184, -6.266], [-10.637, 1.49, -5.022], [-7.596, 1.489, -5.012], [-4.554, 1.49, -5.01], [-1.519, 1.502, -5.03], [-1.519, 4.751, -4.484], [-10.634, 4.751, -4.484], [-7.596, 4.751, -4.484], [-4.557, 4.751, -4.484], [-12.153, 3.757, -4.196], [-9.115, 3.757, -4.196], [-6.076, 3.757, -4.196], [-3.038, 3.757, -4.196], [-12.153, 1.848, -3.866], [-9.115, 1.848, -3.866], [-6.076, 1.848, -3.866], [-3.038, 1.848, -3.866], [-1.519, 6.085, -3.178], [-10.634, 6.085, -3.178], [-7.596, 6.085, -3.178], [-4.557, 6.085, -3.178], [-10.634, 2.013, -2.462], [-7.596, 2.013, -2.462], [-4.557, 2.013, -2.462], [-1.519, 2.013, -2.462], [-10.634, 0.123, -1.775], [-7.596, 0.123, -1.775], [-4.557, 0.123, -1.775], [-1.519, 0.123, -1.775], [-12.153, 4.341, -1.445], [-9.115, 4.341, -1.445], [-6.076, 4.341, -1.445], [-3.038, 4.341, -1.445], [-10.634, 3.348, -1.156], [-7.596, 3.348, -1.156], [-4.557, 3.348, -1.156], [-1.519, 3.348, -1.156], [-12.153, 0.476, -0.616], [-9.115, 0.476, -0.616], [-6.076, 0.476, -0.616], [-3.038, 0.476, -0.616], [-10.634, 2.88, 0.616], [-7.596, 2.88, 0.616], [-4.557, 2.88, 0.616], [-1.519, 2.88, 0.616], [-12.153, 0.008, 1.156], [-9.115, 0.008, 1.156], [-6.076, 0.008, 1.156], [-3.038, 0.008, 1.156], [-12.153, 5.143, 1.445], [-9.115, 5.143, 1.445], [-6.076, 5.143, 1.445], [-3.038, 5.143, 1.445], [-12.153, 3.233, 1.775], [-9.115, 3.233, 1.775], [-6.076, 3.233, 1.775], [-3.038, 3.233, 1.775], [-12.153, 1.343, 2.462], [-9.115, 1.343, 2.462], [-6.076, 1.343, 2.462], [-3.038, 1.343, 2.462], [-10.634, 3.399, 3.178], [-7.596, 3.399, 3.178], [-4.557, 3.399, 3.178], [-1.519, 3.399, 3.178], [-10.634, 1.509, 3.866], [-7.596, 1.509, 3.866], [-4.557, 1.509, 3.866], [-1.519, 1.509, 3.866], [-12.153, 5.727, 4.196], [-9.115, 5.727, 4.196], [-6.076, 5.727, 4.196], [-3.038, 5.727, 4.196], [-10.634, 4.734, 4.484], [-7.596, 4.734, 4.484], [-4.557, 4.734, 4.484], [-1.519, 4.734, 4.484], [-12.152, 1.87, 5.035], [-9.117, 1.85, 5.04], [-6.082, 1.854, 5.028], [-3.037, 1.87, 5.018], [-10.636, 4.287, 6.281], [-7.608, 4.299, 6.27], [-4.57, 4.28, 6.253], [-1.512, 4.269, 6.259], [-3.041, 1.398, 6.781], [-6.1, 1.38, 6.8], [-9.122, 1.42, 6.832], [-12.145, 1.449, 6.819], [-4.56, 0.417, 7.09], [-7.617, 0.402, 7.152], [-1.508, 0.44, 7.122], [-10.649, 0.424, 7.145], [-3.055, 4.644, 7.365], [-6.099, 4.639, 7.424], [-12.138, 4.628, 7.423], [-9.113, 4.611, 7.469], [-6.086, 2.743, 8.074], [-9.12, 2.75, 8.127], [-3.05, 2.742, 8.083], [-12.167, 2.748, 8.182], [-1.545, 4.8, 8.774], [-4.531, 4.84, 8.78], [-7.601, 4.808, 8.868], [-10.696, 4.804, 8.924], [-4.575, 2.871, 9.41], [-10.669, 2.95, 9.649], [-1.606, 2.992, 9.531], [-7.551, 2.914, 9.584], [-4.622, 0.989, 9.833], [-1.543, 1.043, 9.919], [-13.645, 6.152, 9.969], [-10.612, 1.037, 9.946], [-7.557, 1.006, 9.986], [-4.628, 6.154, 10.083], [-7.594, 6.086, 10.261], [-10.599, 6.165, 10.247], [-5.969, 3.336, 10.627], [-9.086, 3.214, 10.686], [-3.138, 3.18, 10.712], [-12.385, 3.159, 10.887], [-1.676, 5.752, 11.757], [-10.535, 5.38, 11.906], [-4.56, 5.99, 11.941], [-7.451, 5.553, 12.028], [-1.237, 1.439, 12.217], [-4.633, 3.839, 12.281], [-8.889, 3.963, 12.658], [-12.308, 4.688, 12.787], [-5.018, 0.427, 13.73], [-6.695, 2.503, 13.607], [-11.073, 2.427, 13.651], [-3.006, 2.4, 13.879], [-8.675, 5.215, 15.224], [-4.777, 5.175, 15.286], [-12.848, 5.202, 15.404], [-6.798, 3.469, 16.16], [-10.882, 3.484, 16.151], [-2.765, 3.582, 16.258], [-4.88, 1.819, 16.97], [-8.929, 1.832, 16.971], [-0.844, 1.862, 17.021], [-6.996, 0.202, 17.849], [-11.053, 0.236, 17.892], [-2.974, 0.223, 17.907], [-6.61, 4.629, 18.627], [-10.652, 4.65, 18.67], [-2.559, 4.67, 18.709], [-8.718, 2.982, 19.478], [-0.631, 2.991, 19.518], [-4.689, 2.998, 19.501], [-6.839, 1.336, 20.42], [-10.818, 1.354, 20.438], [-2.743, 1.413, 20.514], [-10.456, 5.744, 21.237], [-2.306, 5.778, 21.171], [-6.411, 5.781, 21.076]]}}], "notes_on_the_results": {"notes": ["in cells 1, 2 and 3 one or more of the contact's atoms have at least four O neighbours, as in their oxide, which the mixed layer's thickness can miss; the barrier is that of this reacted interface", "in cells 1, 2 and 3 the two interfaces together hold much more O than the semiconductor's formula gives, as the search could add and remove atoms; a real contact with less O to draw on could have another barrier", "at electron barriers under 0.31 eV the Fermi level is inside r²SCAN's own conduction band, whose electrons may hold the barrier up", "in 2 of its 3 cells the two crystals have mixed, so the interface isn't abrupt: the barrier there is that of the mixed layer found, and not of the contact's own crystal and face, and the interface energy includes the heat of that reaction, as far as this thin cell and short search let it go", "the search could add or remove atoms at the chemical potentials given, as if from a reservoir, and the interface energy includes what that gained; had the two crystals been their only source, with pure elements left over, the same cells would give −0.17 J/m², or less if those elements reacted in turn", "the valence edge is the highest level on the k-mesh, without spin–orbit coupling, so the gap and the hole barrier may be a little over this method's converged values"]}, "run_times": ["structure search with the learned potential PET-MAD, 3 runs (212 to 215 atoms): 813 to 855 s each on 16 vCPUs (AMD EPYC).", "r²SCAN relaxation, 3 runs (212 to 215 atoms): 222 to 562 s each on 16 vCPUs (AMD EPYC, Intel Xeon).", "r²SCAN single point (215 atoms): 1,005 s on 16 vCPUs (AMD EPYC).", "r²SCAN single point, 2 runs (212 to 215 atoms): 131 to 140 s each on 16 vCPUs (AMD EPYC)."]}